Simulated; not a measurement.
{"formula": "BaCeO3", "space_group": "Imma", "property": "relaxed structure and formation energy", "method": {"name": "r²SCAN", "program": "dft", "known_error": "On oxides and halides in our tests, it missed measured formation enthalpies by 0.07 eV per atom and volumes by 1% on average."}, "notes": ["The hull is built from a list of measured and predicted phases of these elements, in the same method. Most of those were relaxed by a learned potential and then loosely by DFT, which in a few left the potential's cell as it was.", "A label such as O1 counts that element's sites, in the structure's order.", "The formation energy is relative to bcc Ba, fcc Ce and O₂ molecules.", "The gap in r²SCAN is typically 20 to 30% too narrow, by our tests."], "caution": "Some of these results are doubtful; see the notes after them.", "values": {"formation_energy_eV_per_atom": -3.427, "energy_above_hull_meV_per_atom": 0, "cohesive_energy_eV_per_atom": 6.33, "band_gap_eV": 2.5, "gap_is_direct": true, "least_direct_gap_eV": 2.5, "density_g_per_cm3": 6.3, "volume_Å3_per_atom": 17.16, "magnetic_order": "none", "dimensions_of_bonding": 3, "is_polar": false, "nearest_neighbours_Å": {"Ce–O": 2.25, "Ba–O": 2.68}, "neighbours": {"Ba": "11 O (5 at 2.68 to 2.80 and 6 at 3.17 to 3.45 Å) [1 more O at 3.61 Å]", "Ce": "6 O (4 at 2.25 and 2 at 2.26 Å) [CeO₆ octahedron]", "O1": "2 Ce at 2.26 Å (153° apart) and 3 Ba (1 at 2.68 and 2 at 3.17 Å)", "O2": "2 Ce at 2.25 Å (159° apart) and 4 Ba (2 at 2.80 and 2 at 3.45 Å)"}, "shortest_distances_of_other_pairs_Å": {"Ba–Ce": 3.78}, "lowest_mixture_of_other_formulas": [{"formula": "Ba2CeO4", "space_group": "Pbam", "share_of_atoms": 0.7, "formation_energy_eV_per_atom": -3.248, "structure_is_by_analogy": true}, {"formula": "CeO2", "space_group": "Fm-3m", "share_of_atoms": 0.3, "formation_energy_eV_per_atom": -3.718, "structure_is_from": "the Materials Project"}], "energy_above_that_mixture_meV_per_atom": -38}, "measured": ["Measured on BaCeO3 (Pnma): band gap 4.1 eV (optical absorption).", "Measured on BaCeO3 (perovskite, Pnma): band gap 3.2 eV.", "Measured on BaCeO3 (perovskite type, Pnma): density 6.355 g/cm³ (X-ray cell volume).", "Measured on BaCeO3 (perovskite, Pnma): formation enthalpy -1688.6 kJ/mol (powder, 298 K, solution calorimetry).", "Measured on BaCeO3 (perovskite, Pnma): formation enthalpy -3.5002 eV/atom (powder, 298 K, solution calorimetry).", "Measured on BaCeO3 (Pnma): formation enthalpy -1686.5 kJ/mol, or -3.4959 eV/atom (298.15 K, calorimetry).", "Measured on BaCeO3 (Pnma): optical gap 3.1 eV (powder, onset of absorption edge, air-annealed, optical transmission).", "Measured on BaCeO3 (Pnma): volume 17.01 Å³/atom (diffraction).", "Measured on BaCeO3 (Pnma): volume 16.92 Å³/atom (diffraction)."], "structure": {"cell": {"a": 6.221, "b": 8.777, "c": 6.284}, "sites": [["Ba", "4e", 0, 0.25, 0.4902], ["Ce", "4a", 0, 0, 0], ["O", "4e", 0, 0.25, 0.9162], ["O", "8g", 0.25, 0.0472, 0.25]], "relaxed_in": "r²SCAN", "before_relaxation": {"source": "a calculated one from the Materials Project", "space_group": "Imma", "cell": {"a": 6.23, "b": 8.775, "c": 6.302}, "sites": [["Ba", "4e", 0, 0.25, 0.4908], ["Ce", "4a", 0, 0, 0], ["O", "4e", 0, 0.25, 0.9195], ["O", "8g", 0.25, 0.0453, 0.25]]}}, "notes_on_the_results": {"notes": ["A learned potential took the relaxation's first steps, and DFT finished it. Its relaxation looked for no distortion of lower symmetry, except any that an order of spins or orbitals brings. A separate calculation of its harmonic phonons, in the same method, gave an imaginary mode. That may mean that the crystal would distort at 0 K. These values are for the structure as given.", "Through its 11 O, Ba shares faces with 4 Ba and 6 Ce, edges with 2 Ba and 2 Ce, and corners with 10 Ba. Through its 6 O, Ce shares faces with 6 Ba, edges with 2 Ba, and corners with 6 Ce (Ce–O–Ce 153 to 159°).", "Another structure of this formula, a measured one (COD 2106625) in space group Pnma, lies 1 meV per atom below the crystal, which counts as a tie, and has nearly the same volume.", "The relaxed crystal is itself among the listed phases, one from the Materials Project, and the Materials Project or the COD lists a sample in its space group.", "No moments survive from a start with parallel spins.", "The band gap is direct, at Γ."]}, "run_times": {"relaxation_and_ground_state": ["The learned potential PET-MAD, first guess at the structure, which DFT may not use (10 atoms): 16 s on 4 vCPUs (AMD EPYC).", "r²SCAN single point, 2 runs (10 atoms): 13 s (6×6×6 k-mesh) and 25 s (4×4×4 k-mesh, spin-polarised) on 4 vCPUs (AMD EPYC).", "r²SCAN relaxation (10 atoms, 4×4×4 k-mesh, 6 steps): 24 s on 4 vCPUs (AMD EPYC).", "r²SCAN single point with band energies, 2 runs (10 atoms, 4×4×4 k-mesh): 13 s (bands at 22 k-points) and 17 s (bands at 76 k-points) on 4 vCPUs (AMD EPYC).", "Together these used 7.2 vCPU-minutes."]}}